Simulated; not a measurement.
{"formula": "LiTlTcF6", "space_group": "P-31c", "property": "magnetocrystalline anisotropy and orbital moments", "method": {"name": "r²SCAN with spin–orbit coupling, in the projected form, by second variation", "program": "dft", "known_error": "On insulators with first-row d³ or high-spin d⁵ ions in our tests, it missed the measured anisotropy by up to 0.35 meV per magnetic atom. On eight of those in the DFT code, second variation missed by up to 0.13 meV, which was half of that crystal's measured value, and gave the wrong sign for one with a tiny anisotropy. r²SCAN has no unique form for spins that can tilt. On 60 random magnets with small cells, in the DFT code but with older PAW data and coarser k-meshes, the spin–orbit part in its multicollinear form, which we trust less, differed from the projected form's by a median of 21%, and had the other sign for 6. In the projected form, second variation came within 10% of self-consistent runs for 56 of the 58 of those that had both."}, "notes": ["These values belong to the calculated collinear order, which may well not be the real one, and another order would have others.", "With so heavy an element, second variation can be a third off a self-consistent result.", "With 4d and 5d ions we have set three insulators against measurements, whose sizes are uncertain by a factor of two or three. For SrRu₂O₆ and NaOsO₃ r²SCAN gave the measured easy axis, but a smaller size, by up to about five times, or fifteen with canting left out. For (NH₄)₂ReF₆, with rubidium standing in for its ammonium, it gave about twice the size that a powder's susceptibility suggests, and the other sign.", "The anisotropy is for 0 K, and includes the dipolar energy. We haven't tested the orbital moments against measurements.", "The remaining notes are on the crystal's structure and ground state.", "r²SCAN can choose the wrong magnetic order, or give one to a crystal that really has none."], "caution": "Some of these results are doubtful; see the notes after them.", "structure": {"cell": {"a": 5.264, "c": 12.287}, "sites": [["Li", "2c", "1/3", "2/3", 0.25], ["Tl", "2b", 0, 0, 0], ["Tc", "2d", "2/3", "1/3", 0.25], ["F", "12i", 0.014, 0.3747, 0.6616]], "relaxed_in": "r²SCAN", "starting_structure": "a calculated one from the Alexandria database"}, "values": {"anisotropy_constant_MJ_per_m3": 0.35, "anisotropy_energy_meV_per_magnetic_atom": 0.32, "easy_axis": "c", "direction_is_clear_of_the_known_error": false, "orbital_moments_μB": {"spins along c": {"Tc": -0.054, "F": 0.003}, "spins along [1 −1 0]": {"Tc": -0.053, "F": 0.003}}}, "ground_state": {"method": "r²SCAN", "program": "dft", "energy_above_hull_meV_per_atom": 27, "magnetic_order": "antiferromagnetic", "kind_of_order_is_decided_in_this_method": false}, "notes_on_the_results": {"notes": ["In the calculated order, spins are parallel out to 5.26 Å, and opposed in all of the Tc–Tc pairs at 6.85 Å and in all at 8.64 Å. The real crystal's pattern can be another.", "Spin–orbit coupling is added to the collinear state by second variation. In r²SCAN the spin moments within atomic spheres are Tc ±1.74, F ±0.07 μB. Without spin–orbit coupling, and on a rough k-mesh, the gap is about 2.8 eV.", "The easy axis comes out as c. Spins at right angles to it, along [1 −1 0], cost 0.321 meV per magnetic atom more, so K = 0.348 MJ/m³. In our tests on insulators semilocal functionals have missed by as much as this K, so which direction is easiest is in some doubt.", "In meV per magnetic atom, the energy along [1 −1 0] less that along c is made of +0.348 from spin–orbit coupling in second variation and −0.028 from the dipolar fields between the atoms (without a sample's shape). Half the change in each element's spin–orbit energy is Li +0.000, Tl −0.025, Tc +0.367, F +0.009. That splits what two elements cause together equally between them, and would add up to the first part if second order were exact.", "Orbital moments are means over a site's atoms, projected on orthogonalised (Löwdin) atomic orbitals, in second variation, and positive where parallel to the atom's spin.", "The dipolar part is summed over the spin density of the run without spin–orbit coupling. It leaves out each atom's field on itself, taking an atom to be all the points that lie nearest to it. With touching spheres as the atoms, it would be −0.025 meV per magnetic atom, in place of −0.028.", "In its projected form, r²SCAN sees the spin density only along the direction that is being tested, so a tilt of the spins away from that direction has no exchange field.", "The finest k-mesh has 384 points, with a smearing of 0.05 eV. The directions are compared by their free energies at that smearing. The PAW data and the cutoff, of 627 eV, are the defaults of the DFT code.", "The remaining notes are on the crystal's structure and ground state.", "The magnetic order is undecided, since the lowest states are too close to rank with confidence.", "The gap depends on the order: in r²SCAN and on the same k-points, another state, with a net moment of 3.0 μB per formula unit, has a gap that is 0.16 eV narrower.", "Without a U, the gap in r²SCAN of a compound with moments on an open d shell can be several times too narrow."]}, "run_times": {"this_property": ["r²SCAN single point (18 atoms, 48 k-points, spin-polarised): 24 s on 4 vCPUs (Intel Xeon).", "NumPy and SciPy, dipolar sum over the spin density: 19 s on 4 vCPUs (Intel Xeon).", "r²SCAN single point with force-theorem magnetic anisotropy, continued from the converged state (18 atoms, 48 k-points, 384-point k-mesh for the non-self-consistent bands, spin-polarised): 2.9 min on 4 vCPUs (Intel Xeon).", "Together these used 14 vCPU-minutes."]}}